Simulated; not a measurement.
{"formula": "Rb2NaGaF6", "space_group": "Fm-3m", "property": "effective masses", "method": {"name": "r²SCAN without spin–orbit coupling or phonons, as the bare bands' conductivity masses, averaged over each edge's carriers at 300 K", "program": "The DFT code and BoltzTraP2 26.3.1", "known_error": "We have no test on bands as narrow as its holes', whose masses depend strongly on the functional, and whose real carriers often hop as small polarons, while in our tests the electrons' masses of 12 semiconductors were 8% off HSE06's."}, "notes": ["The distance to the next band is the least at one k-point, among the states within 0.1 eV of the edge.", "The remaining notes are on the crystal's structure and ground state.", "The gap of a halide in r²SCAN is typically 25 to 35% too narrow, by our tests."], "values": {"electron_mass_mₑ": 0.53, "electron_density_of_states_mass_mₑ": 0.53, "effective_density_of_conduction_states_at_300_K_per_cm3": 9.6e+18, "conduction_bottom_at": "Γ", "distance_to_the_next_conduction_band_eV": 3.18, "hole_mass_mₑ": 6.8, "hole_density_of_states_mass_mₑ": 20, "effective_density_of_valence_states_at_300_K_per_cm3": 2.2e+21, "valence_top_at": "Γ", "distance_to_the_next_valence_band_eV": 0.0}, "structure": {"cell": {"a": 8.378}, "sites": [["Rb", "8c", 0.25, 0.25, 0.25], ["Na", "4a", 0, 0, 0], ["Ga", "4b", 0.5, 0.5, 0.5], ["F", "24e", 0.2728, 0, 0]], "relaxed_in": "r²SCAN", "starting_structure": "a calculated one from the Materials Project"}, "ground_state": {"method": "r²SCAN", "program": "dft", "energy_above_hull_meV_per_atom": 0, "magnetic_order": "none"}, "notes_on_the_results": {"notes": ["Three bands meet at the valence top, to within 5 meV."]}, "run_times": {"this_property": ["r²SCAN single point with band energies, 3 runs (10 atoms, 4×4×4 k-mesh): from 7 s (bands at 20 k-points) to 17 s (bands at 109 k-points) on 4 vCPUs (Intel Xeon), summing to 33 s.", "r²SCAN single point with band energies, 2 runs (10 atoms, 4×4×4 k-mesh, bands at 320 k-points): 7 to 10 s each on 16 vCPUs (Intel Xeon).", "BoltzTraP2, band interpolation and Boltzmann transport (10 atoms, 9 bands, 151 irreducible k-points): 7 s on 4 vCPUs (Intel Xeon).", "Together these used 7.2 vCPU-minutes."]}}